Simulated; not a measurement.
{"step": "AlH3* → AlH2* + H*", "face": "NiAl(110)", "about": "Part of a network of reactions for the thermal atomic layer deposition of NiAl on itself. The slab was cut from the crystal at rev-vdW-DF2's lattice (a = 2.881 Å), and is 6.2 Å thick, with its lowest 50% of atoms held and Al and Ni outermost. In rev-vdW-DF2 it had the lowest surface energy of 8 endings of 5 low-index faces that aren't polar, each in its smallest cell, at chemical potentials midway between those of the film's equilibria with its two neighbouring solids. In rev-vdW-DF2's tests of this slab with Cl, CO and an adatom, a finer k-mesh than the energies' moved an energy of adsorption by up to 0.02 eV (1.2%), a wider cell (where the site was the same) by 0.01 eV (1.1%), and more held layers by 0.04 eV (2.9%), where the percentages are of those energies' mean size.", "method": "Plane-wave PAW DFT in our DFT code. rev-vdW-DF2 made the structures and vibrations, from starts that learned potentials proposed, and r²SCAN+rVV10, optB88-vdW and RPBE are single points on those structures. optB88-vdW is close kin to rev-vdW-DF2, so their agreement shows little, and RPBE has no dispersion, so it binds large fragments too weakly. A star marks what is adsorbed. Each fragment is alone in its cell on a clean face, where a film that grows is crowded and rough. Energies are electronic, with no zero-point energy unless they say so. The slab is Al32Ni32, with its lowest 32 atoms held, in a cell of 0.94 nm² by 22.5 Å, with a dipole correction. Its k-mesh is 2×2 shifted for structures and 3×3 for energies, which are extrapolated from a Gaussian smearing of 0.2 eV. Each energy had a search for lower electronic states. rev-vdW-DF2's also tested for a magnet, and the other methods have spin only where it found one. Wavenumbers are with the slab held still, so by the reduced mass the stretch of a bond to one of its atoms is too low, by up to about half where that atom is much the lighter. Reactants and products are each at their lowest found, and apart, from runs that aren't among those timed here. Free molecules and solids were relaxed in rev-vdW-DF2 too, in cells and meshes of their own, and each method has one cutoff for them and the slab. Atoms count as bonded within 1.22 times the sum of their covalent radii plus 0.1 Å, and hollows of different stacking aren't told apart.", "search": "The learned potential PET-MAD began 18 scans and 40 guesses with the bonds half made, and refined the lowest, which it also tried at 24 other places. Another learned potential climbed from 32 copies of the lowest tops. DFT tried 2 of the lowest paths, and a lower one may exist. Moves between sites and conformers are taken to be faster than the step. One calculator jumped between all these structures, which is the likely cause of any warning on its trajectory's energy.", "known_errors": ["Against 15 barriers of small molecules on Ru, Rh, Ir and NiAl, derived from measurements (three are those of functionals that match molecular beams, one of them RPBE), the mean absolute error was 0.41 eV (46% of the mean size) in rev-vdW-DF2, 0.50 (55%) in r²SCAN+rVV10, 0.35 (39%) in optB88-vdW and 0.16 (18%) in RPBE. On average rev-vdW-DF2 put the 7 from the gas 0.56 eV (77%) too low, the 5 splittings on the surface 0.29 eV (31%) too low and the 3 recombinations 0.28 eV (22%) too high. In rev-vdW-DF2, 29 differences between them of over 0.2 eV (0.87 on average) were 58% off, and 86% had the right sign. So rev-vdW-DF2 missed our pass mark (0.2 eV and 25%, with differences under 50% off and 85% right in sign). RPBE met it. Trends between faces are barely tested. No measured case had a halogen, a precursor or a large ligand, or was on Mo or a silicide.", "In all 26 whole reactions that were checked against tabulated enthalpies (of metal halides, carbonyls and RuO₄), all four methods put the way from the gaseous precursor to the film too far uphill, by a mean 1.6 to 1.9 eV a molecule (47% to 57% of the mean size). Their spread doesn't show this error, and how it's shared among the steps is unknown.", "A random 162 steps were searched again on PET-MAD alone, about three times as hard and from another seed. In rev-vdW-DF2 its top was over 0.1 eV lower (about 14% of a typical barrier) in 24, and that much higher in 11. Only 10 of the lower ones were converged saddles that lead to the products, and those were at most 0.5 eV lower.", "As a test of the program alone, VASP made r²SCAN+rVV10 single points on the same structures for 1099 steps of smaller fragments without spin. Its barriers differed from our DFT code's by a mean 0.004 eV (0.6% of their mean size), and by at most 0.03."], "outcome": "The top is a saddle that was converged on DFT's forces, with a negative curvature along its mode. DFT relaxations from its two sides gave the structures before and after it. Those could stop at 0.05 eV/Å, so either may be a shelf and no true minimum.", "top_above_the_reactants_eV": {"rev-vdW-DF2": 0.03, "r²SCAN+rVV10": -0.03, "optB88-vdW": 0.11, "RPBE": 0.01, "range": "0.14 eV, of values near zero (0.14 eV without RPBE)"}, "top_above_the_free_molecule_eV": {"rev-vdW-DF2": -2.09, "r²SCAN+rVV10": -2.55, "optB88-vdW": -1.91, "RPBE": -1.61, "range": "0.94 eV, 46% of their mean size (0.64 eV without RPBE)", "signs": "agree"}, "reaction_energy_eV": {"rev-vdW-DF2": -0.2, "r²SCAN+rVV10": -0.3, "optB88-vdW": -0.12, "RPBE": -0.22, "range": "0.18 eV, 86% of their mean size (0.18 eV without RPBE)", "signs": "agree"}, "rates": {"about": "By transition-state theory, at kT/h over the highest in free energy of the top and the two sides, with no tunnelling, diffusion or count of equivalent paths. Where two fragments meet, a constant is per site, and is to be multiplied by both coverages. The adsorbate's atoms vibrate harmonically on a rigid slab, with imaginary modes and those under 50 cm⁻¹ raised to that, which understates the entropy of what is loosely bound.", "°C": [200, 300, 400], "forward": {"rev-vdW-DF2_zero_point_change_to_the_top_eV": -0.07, "rev-vdW-DF2_prefactor_over_the_top_at_300_°C_per_s": "2.5e+13", "log10_rate_constant_per_s": {"rev-vdW-DF2": [13.0, 13.1, 13.1], "r²SCAN+rVV10": [13.0, 13.1, 13.1], "optB88-vdW": [12.9, 13.1, 13.1], "RPBE": [13.0, 13.1, 13.1], "range": [0.1, 0.0, 0.0], "range_without_RPBE": [0.1, 0.0, 0.0]}}, "backward": {"rev-vdW-DF2_zero_point_change_to_the_top_eV": -0.03, "rev-vdW-DF2_prefactor_over_the_top_at_300_°C_per_s": "1.4e+13", "log10_rate_constant_per_s": {"rev-vdW-DF2": [10.2, 10.7, 11.1], "r²SCAN+rVV10": [9.2, 9.9, 10.4], "optB88-vdW": [11.0, 11.4, 11.7], "RPBE": [10.0, 10.6, 11.0], "range": [1.8, 1.5, 1.3], "range_without_RPBE": [1.8, 1.5, 1.3]}}, "from_the_gas": {"about": "Of an ideal gas that is trapped at every collision, and then either leaves or takes this step, on 15 sites a nm².", "collisions_per_site_and_s_at_10_Pa": [15000.0, 13000.0, 12000.0], "log10_chance_per_collision": {"rev-vdW-DF2": [0.0, 0.0, 0.0], "r²SCAN+rVV10": [0.0, 0.0, 0.0], "optB88-vdW": [0.0, 0.0, 0.0], "RPBE": [0.0, 0.0, 0.0], "range": [0.0, 0.0, 0.0], "range_without_RPBE": [0.0, 0.0, 0.0]}}}, "in_rev-vdW-DF2": {"apart": {"AlH3*": "Al to 2 Al and 2 Ni; H to 1 Ni; H to 1 Al", "AlH2*": "Al to 2 Al and 2 Ni; H to 1 Ni", "H*": "H to 1 Al and 2 Ni"}, "along_the_path": {"before": {"eV_against_the_top_on_the_structures_mesh": -0.04, "parting_Al1–H3_Å": 1.88, "bonded": "Al to 2 Al and 2 Ni; H to 1 Ni (×2)"}, "top": {"eV_against_the_top_on_the_structures_mesh": 0.0, "parting_Al1–H3_Å": 2.3, "bonded": "Al to 2 Al and 2 Ni; H to 1 Ni (×2)"}, "after": {"eV_against_the_top_on_the_structures_mesh": -0.16, "parting_Al1–H3_Å": 3.01, "bonded": "Al to 2 Al and 2 Ni; H to 2 Ni; H to 1 Ni"}}, "at_the_top": {"bonds_to_the_slab_Å": {"Al1–Ni(s)": [2.35, 2.37], "Al1–Al(s)": [2.79, 2.87], "H3–Ni(s)": [1.53], "H4–Ni(s)": [1.55]}, "own_bonds_Å": {"Al1–H2": 1.58, "Al1–H4": 1.88}, "bader_charge_e": 0.26, "bader_charges_e": {"Al1": 1.71, "H2": -0.69, "H3": -0.32, "H4": -0.43}, "work_function_eV": {"clean": 4.89, "with_it": 4.83}, "d_band_centre_of_the_bonded_atoms_when_clean_eV": -1.53, "largest_move_of_a_slab_atom_Å": 0.24, "wavenumbers_cm-1": "318i 108 189 257 292 303 378 490 824 1655 1694 1901", "structure_Å": "Al1 0.00 0.00 1.83; H2 0.07 0.16 3.41; H3 0.83 2.06 1.25; H4 -1.13 -1.49 1.57; Al(s) -1.81 1.17 -0.06; Al(s) 1.66 -1.24 -0.03; Ni(s) 0.79 1.21 -0.02; Ni(s) -0.94 -1.25 0.05"}}, "notes": ["No barrier was sought between the gas and its adsorbed state."], "run_times": ["a search for a fragment's poses with the learned potential PET-MAD (68 atoms): 139 s on 16 vCPUs (AMD EPYC).", "a search for a step's saddles with the learned potential PET-MAD (68 atoms): 537 s on 16 vCPUs (AMD EPYC).", "rev-vdW-DF2 search for a saddle and its ends in our DFT code, with the learned potential PET-MAD choosing the steps (68 atoms): 386 s on 16 vCPUs (AMD EPYC).", "rev-vdW-DF2 relaxation of a slab in our DFT code (64 atoms): 23 s on 16 vCPUs (AMD EPYC).", "rev-vdW-DF2 single point on a slab in our DFT code, with a search for lower electronic states, 3 runs (64 to 68 atoms): 11 to 181 s each on 16 vCPUs (AMD EPYC).", "r²SCAN+rVV10 single point on a slab in our DFT code, with a search for lower electronic states, 2 runs (64 to 68 atoms): 71 to 101 s each on 16 vCPUs (AMD EPYC).", "optB88-vdW single point on a slab in our DFT code, with a search for lower electronic states, 2 runs (64 to 68 atoms): 18 to 32 s each on 16 vCPUs (AMD EPYC).", "RPBE single point on a slab in our DFT code, with a search for lower electronic states, 2 runs (64 to 68 atoms): 17 to 25 s each on 16 vCPUs (AMD EPYC).", "searches for saddles and their ends with a learned potential, and not DFT (68 atoms): 7 s on one shared H100.", "rev-vdW-DF2 force constants of an adsorbate by finite differences in our DFT code (68 atoms): 193 s on 16 vCPUs (AMD EPYC)."]}